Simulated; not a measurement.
{"formula": "MgAu5As", "space_group": "P4/mmm", "property": "relaxed structure and formation energy", "method": {"name": "r²SCAN", "program": "dft", "known_error": "On alloys and other crystals with few anions or none in our tests, it missed measured formation enthalpies by 0.05 eV per atom and volumes by 1.5% on average. Its competing phases and elements may have used any of our builds. Put on one zero, their energies agreed within 0.13 meV per atom in nine of ten, but about one magnetic run in fifty ended in another state."}, "notes": ["A learned potential took the relaxation's first steps, and DFT finished it. No distortion of lower symmetry was looked for, except any that an order of spins or orbitals brings, so the crystal may be unstable against one.", "The values with spin–orbit coupling rest on a further run, with no atom moved. All the others leave it out.", "The hull is built from a list of measured and predicted phases of these elements, in the same method. Most of those were relaxed by a learned potential and then loosely by DFT, which in a few left the potential's cell as it was.", "In our tests the cohesive energies of 22 transition metals missed by 0.4 eV per atom on average, and a compound carries its elements' errors in proportion.", "The states at the Fermi level are averaged over about 0.1 eV.", "A label such as Au1 counts that element's sites, in the structure's order.", "The formation energy is relative to hcp Mg, fcc Au and black As (not its usual form).", "Our list of phases has no other structure of this formula, so none was compared."], "structure": {"cell": {"a": 4.154, "c": 7.537}, "sites": [["Mg", "1a", 0, 0, 0], ["Au", "1c", 0.5, 0.5, 0], ["Au", "4i", 0, 0.5, 0.2642], ["As", "1d", 0.5, 0.5, 0.5]], "relaxed_in": "r²SCAN", "before_relaxation": {"source": "a calculated one from the Alexandria database", "space_group": "P4/mmm", "cell": {"a": 4.211, "c": 7.563}, "sites": [["Mg", "1a", 0, 0, 0], ["Au", "1c", 0.5, 0.5, 0], ["Au", "4i", 0, 0.5, 0.2654], ["As", "1d", 0.5, 0.5, 0.5]]}}, "values": {"formation_energy_eV_per_atom": -0.135, "energy_above_hull_meV_per_atom": 115, "cohesive_energy_eV_per_atom": 3.23, "band_gap_eV": 0.0, "states_at_fermi_level_per_eV_per_atom": 0.32, "unenhanced_sommerfeld_coefficient_mJ_per_K2_per_mol_of_atoms": 0.75, "density_g_per_cm3": 13.84, "volume_Å3_per_atom": 18.58, "magnetic_order": "none", "formation_energy_with_spin_orbit_eV_per_atom": -0.136, "band_gap_with_spin_orbit_eV": 0.0, "states_at_fermi_level_with_spin_orbit_per_eV_per_atom": 0.32, "dimensions_of_bonding": 3, "is_polar": false, "nearest_neighbours_Å": {"Au–As": 2.73, "Au–Au": 2.88, "Mg–Au": 2.88}, "neighbours": {"Mg": "12 Au (8 at 2.88 and 4 at 2.94 Å) [cuboctahedron]", "Au1": "8 Au at 2.88 Å and 4 Mg at 2.94 Å [cuboctahedron]", "Au2": "2 As at 2.73 Å, 2 Mg at 2.88 Å and 6 Au (2 at 2.88 and 4 at 2.94 Å)", "As": "8 Au at 2.73 Å [AsAu₈ cube]"}, "lowest_mixture_of_other_formulas": [{"formula": "Mg2Au9", "space_group": "C2/m", "share_of_atoms": 0.673, "formation_energy_eV_per_atom": -0.304, "structure_is_by_analogy": true}, {"formula": "Au2As3", "space_group": "C2/m", "share_of_atoms": 0.238, "formation_energy_eV_per_atom": -0.048, "structure_is_by_analogy": true}, {"formula": "Mg3Au10", "space_group": "P6_3/m", "share_of_atoms": 0.088, "formation_energy_eV_per_atom": -0.382, "structure_is_by_analogy": true}], "energy_above_that_mixture_meV_per_atom": 115}, "notes_on_the_results": {"notes": ["No lower state came from starting with parallel or opposed spins."]}, "run_times": {"relaxation_and_ground_state": ["The learned potential PET-MAD, first guess at the structure, which DFT may not use (7 atoms): 13 s on 4 vCPUs (AMD EPYC).", "r²SCAN single point, 10 runs: from 8 s (7 atoms, 294 k-points, light settings) to 28 s (14 atoms, 144 k-points, spin-polarised, light settings) on 4 vCPUs (AMD EPYC), summing to 2.5 min.", "r²SCAN single point (14 atoms, 144 k-points, spin-polarised, light settings): 13 s on 16 vCPUs (AMD EPYC).", "r²SCAN relaxation (7 atoms, 294 k-points, 5 steps): 17 s on 4 vCPUs (AMD EPYC).", "r²SCAN relaxation (7 atoms, 648 k-points, 4 steps): 8 s on 16 vCPUs (AMD EPYC).", "r²SCAN single point with band energies (7 atoms, 384 k-points, bands at 165 k-points): 16 s on 4 vCPUs (AMD EPYC).", "r²SCAN single point with density of states (7 atoms, 144 k-points, 1,152-point k-mesh for the density of states): 14 s on 4 vCPUs (AMD EPYC).", "r²SCAN+SOC single point with density of states (7 atoms, 144 k-points, 1,152-point k-mesh for the density of states): 15 s on 16 vCPUs (AMD EPYC).", "Together these used 24 vCPU-minutes."]}}